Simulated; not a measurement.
{"formula": "CoNiPt4", "space_group": "P4/mmm", "property": "magnetic moments under pressure", "method": {"name": "r²SCAN, from cells of slightly less and more volume with the shape and atoms relaxed, at 0 K", "program": "dft", "known_error": "In our tests of r²SCAN on three strongly magnetic metals, the net moment's fall with pressure was within 12% of the measured one in two of them, but three times too small in YFe₂, and in 29 crystals whose d ln m/d ln V was 1 or more, another meta-GGA found no magnetic order in half, and typically differed by a factor of two in the rest."}, "notes": ["The values leave out spin–orbit coupling.", "The remaining notes are on the crystal's structure and ground state.", "r²SCAN puts the magnetic metals Cr, Fe and Co too low in energy beside many of their compounds, so one that has been made can seem unstable, most of all where that element is among its competing phases.", "r²SCAN can give a metal moments that are too large, or that the real one lacks, and can choose the wrong order."], "values": {"log_moment_slope_with_log_volume": 0.35, "hydrostatic_bulk_modulus_GPa": 239}, "structure": {"cell": {"a": 2.722, "c": 11.287}, "sites": [["Co", "1a", 0, 0, 0], ["Ni", "1d", 0.5, 0.5, 0.5], ["Pt", "2g", 0, 0, 0.3451], ["Pt", "2h", 0.5, 0.5, 0.1588]], "relaxed_in": "r²SCAN", "starting_structure": "a calculated one from the Alexandria database"}, "ground_state": {"method": "r²SCAN", "program": "dft", "energy_above_hull_meV_per_atom": 4, "magnetic_order": "ferromagnetic"}, "notes_on_the_results": {"notes": ["With 2% less and more volume (steps of 0.02 in ln V), and the shape and atoms relaxed, in the same magnetic order, the pressure changes by +5.09 and −4.47 GPa, which is a bulk modulus of 239 GPa. Each 1% of volume changes a by 0.28% and c by 0.44%.", "The integral of the spin density's size, which is 0.83 μB per atom, changes by −0.80% when squeezed and by +0.61% when stretched, so d ln m/d ln V is 0.35. The net moment changes by −0.030 and +0.026 μB per formula unit."]}, "run_times": {"this_property": ["r²SCAN relaxation in a fixed cell, 5 runs (6 atoms, 972 k-points, spin-polarised): from 10 s to 26 s (both of those: 3 steps) on 16 vCPUs, summing to 84 s."]}}